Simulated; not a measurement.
{"formula": "Ba2Cu2NpSe5", "space_group": "C2/m", "property": "relaxed structure and formation energy", "method": {"name": "r²SCAN+rVV10", "program": "dft", "known_error": "On compounds of Pa to Cm in our tests, with or without rVV10, it missed over 50 measured formation enthalpies by 0.07 to 0.08 eV per atom and 147 volumes by 2.2% on average."}, "notes": ["A learned potential took the relaxation's first steps, and DFT finished it. No distortion of lower symmetry was looked for, except any that an order of spins or orbitals brings, so the crystal may be unstable against one.", "The values with spin–orbit coupling rest on a further run, with no atom moved and the spins started along c. All the others leave it out. With Pa to Cm we haven't tested the coupling's effect on the formation energy against measurement, and it can differ much between functionals and between programs.", "The hull is built from a list of measured and predicted phases of these elements, in the same method. Most of those were relaxed by a learned potential and then loosely by DFT, which in a few left the potential's cell as it was.", "In our tests the cohesive energies of 22 transition metals missed by 0.4 eV per atom on average, and a compound carries its elements' errors in proportion.", "In our tests the cohesive energies of Th to Cm missed by up to 1 eV per atom.", "A label such as Se1 counts that element's sites, in the structure's order.", "The formation energy is relative to bcc Ba, fcc Cu, α-Np and trigonal Se.", "Our list of phases has no other structure of this formula, so none was compared.", "A partly filled 5f shell has several states in r²SCAN, and a calculation can end in one that is up to 0.1 eV per atom above the lowest, with another gap and another ranking of the magnetic orders.", "The moments on neptunium are the spins alone, without the orbital moment, which opposes the spin and is usually as large or larger. The real moments on neptunium, and their order, may be quite different, or they may vanish.", "Neptunium has no stable isotope, so this crystal is radioactive.", "r²SCAN+rVV10 can choose the wrong magnetic order, or give one to a crystal that really has none."], "caution": "Some of these results are doubtful; see the notes after them.", "structure": {"cell": {"a": 14.038, "b": 4.219, "c": 9.661, "beta": 115.96}, "sites": [["Ba", "4i", 0.1755, 0, 0.6999], ["Cu", "4i", 0.4475, 0, 0.7082], ["Np", "2a", 0, 0, 0], ["Se", "2d", 0, 0.5, 0.5], ["Se", "4i", 0.1473, 0, 0.311], ["Se", "4i", 0.3839, 0, 0.0621]], "relaxed_in": "r²SCAN+rVV10", "before_relaxation": {"source": "a calculated one, made by putting other elements into a structure from the Materials Project or the Crystallography Open Database and relaxing it with the learned potential PET-OMat", "space_group": "C2/m", "cell": {"a": 14.217, "b": 4.259, "c": 9.765, "beta": 115.88}, "sites": [["Ba", "4i", 0.1757, 0, 0.7006], ["Cu", "4i", 0.4478, 0, 0.7094], ["Np", "2a", 0, 0, 0], ["Se", "2d", 0, 0.5, 0.5], ["Se", "4i", 0.1464, 0, 0.3078], ["Se", "4i", 0.3857, 0, 0.0602]]}}, "values": {"formation_energy_eV_per_atom": -1.584, "energy_above_hull_meV_per_atom": 0, "cohesive_energy_eV_per_atom": 4.7, "band_gap_eV": 0.57, "gap_is_direct": false, "least_direct_gap_eV": 0.65, "density_g_per_cm3": 6.67, "volume_Å3_per_atom": 25.72, "magnetic_order": "antiferromagnetic", "kind_of_order_is_decided_in_this_method": true, "net_moment_μB_per_formula_unit": 0.0, "formation_energy_with_spin_orbit_eV_per_atom": -1.576, "band_gap_with_spin_orbit_eV": 0.56, "dimensions_of_bonding": 3, "is_polar": false, "nearest_neighbours_Å": {"Cu–Se": 2.43, "Np–Se": 2.8, "Ba–Se": 3.18}, "neighbours": {"Ba": "8 Se at 3.18 to 3.60 Å", "Cu": "4 Se (2 at 2.43 and 2 at 2.46 Å) [CuSe₄ tetrahedron, angles 103 to 118°]", "Np": "6 Se (2 at 2.80 and 4 at 2.88 Å) [NpSe₆ octahedron, angles 86 to 94°]", "Se1": "2 Cu at 2.43 Å (180° apart) and 4 Ba at 3.18 Å", "Se2": "2 Cu at 2.46 Å (118° apart), 1 Np at 2.80 Å and 3 Ba (2 at 3.30 and 1 at 3.60 Å)", "Se3": "1 Cu at 2.43 Å, 2 Np at 2.88 Å and 3 Ba (1 at 3.44 and 2 at 3.48 Å)"}, "shortest_distances_of_other_pairs_Å": {"Cu–Np": 3.33, "Ba–Cu": 3.78}, "lowest_mixture_of_other_formulas": [{"formula": "Ba2Cu4NpSe6", "space_group": "P2_1/c", "share_of_atoms": 0.433, "formation_energy_eV_per_atom": -1.257, "structure_is_by_analogy": true}, {"formula": "BaCuNpSe3", "space_group": "Cmcm", "share_of_atoms": 0.4, "formation_energy_eV_per_atom": -1.695, "structure_is_from": "OQMD"}, {"formula": "BaSe", "space_group": "Fm-3m", "share_of_atoms": 0.1, "formation_energy_eV_per_atom": -2.395, "structure_is_from": "the Materials Project"}, {"formula": "BaSe3", "space_group": "P-42_1m", "share_of_atoms": 0.067, "formation_energy_eV_per_atom": -1.266, "structure_is_from": "the Materials Project"}], "energy_above_that_mixture_meV_per_atom": -37}, "notes_on_the_results": {"notes": ["Through its 8 Se, Ba shares faces with 2 Ba, edges with 5 Ba, 5 Cu and 3 Np, and corners with 2 Ba, 3 Cu and 3 Np. Through its 4 Se, Cu shares edges with 5 Ba and 2 Np, and corners with 3 Ba and 3 Cu (Cu–Se–Cu 118 to 180°). Through its 6 Se, Np shares edges with 6 Ba, 4 Cu and 2 Np, and corners with 6 Ba.", "The relaxed crystal is itself among the listed phases, one built by analogy with a form of Ba₂Cu₂USe₅.", "Its gap is called direct or indirect in the zone of the magnetic cell, which is twice as large as the crystal's primitive cell and folds its bands. r²SCAN puts the filled 5f levels of neptunium too high and the empty ones too low, so the real gap may be much wider than r²SCAN's.", "Spin–orbit coupling changes the gap by at most a third, and on average narrows the direct gaps by under a third of the least one, so the bands are taken not to be inverted by it. Its band edges weren't searched for again with spin–orbit coupling, so its gap with that may be too wide."]}, "run_times": {"relaxation_and_ground_state": ["The learned potential PET-OMat, first guess at the structure, which DFT may not use (10 atoms): 12 s on 4 vCPUs (AMD EPYC).", "r²SCAN+rVV10 single point, 3 runs (10 atoms, spin-polarised): from 1.9 min (60 k-points, light settings) to 6.9 min (36 k-points) on 4 vCPUs (Intel Xeon), summing to 11 min.", "r²SCAN+rVV10 single point, 9 runs (spin-polarised): from 18 s (10 atoms, 72 k-points, light settings) to 4.1 min (20 atoms, 36 k-points, light settings) on 16 vCPUs, summing to 16 min.", "r²SCAN+rVV10 relaxation (10 atoms, 81 k-points, spin-polarised, 6 steps): 3.3 min on 16 vCPUs (Intel Xeon).", "r²SCAN+rVV10 single point with band energies, 3 runs (20 atoms, spin-polarised): from 1.7 min (72 k-points, bands at 51 k-points) to 4.4 min (72 k-points, bands at 155 k-points) on 16 vCPUs, summing to 8.2 min.", "r²SCAN+rVV10+SOC single point with band energies (20 atoms, 36 k-points, bands at 12 k-points): 14 min on 16 vCPUs (AMD EPYC).", "Together these used 12 vCPU-hours."]}}